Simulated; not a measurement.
{"formula": "Rb3AgO3", "space_group": "P-1", "property": "band gap", "method": {"name": "HSE06, without phonons or spin–orbit coupling, but for the values that name the coupling", "program": "dft", "known_error": "In our one test on a compound with trivalent Cu, Ag or Au, the mixed-valent AgO, HSE06's gap was a few tenths of an eV narrower than the measured one, though it often overstates other metals' gaps between d levels."}, "notes": ["If this gap lies between the filled and the empty d levels of Ag, excitations within that shell can absorb light far below it."], "structure": {"cell": {"a": 6.491, "b": 7.008, "c": 7.08, "alpha": 79.78, "beta": 89.48, "gamma": 66.44}, "sites": [["Rb", "2i", 0.1944, 0.4719, 0.161], ["Rb", "2i", 0.1958, 0.0904, 0.5645], ["Rb", "2i", 0.2657, 0.9471, 0.0838], ["Ag", "2i", 0.3337, 0.5152, 0.6632], ["O", "2i", 0.1158, 0.7481, 0.7846], ["O", "2i", 0.2717, 0.2928, 0.8408], ["O", "2i", 0.4369, 0.7107, 0.4691]], "relaxed_in": "r²SCAN", "starting_structure": "a guess, made by putting other elements into another crystal's structure, and relaxing or resizing it with learned potentials"}, "values": {"band_gap_eV": 2.85, "gap_type": "direct", "valence_top_at": "Γ", "conduction_bottom_at": "Γ", "least_direct_gap_eV": 2.85, "band_gap_with_spin_orbit_eV": 2.85}, "ground_state": {"method": "r²SCAN", "program": "dft", "energy_above_hull_meV_per_atom": 0, "band_gap_eV": 1.65, "magnetic_order": "none"}, "notes_on_the_results": {"notes": ["Spin–orbit coupling doesn't change the gap in r²SCAN on this structure, and so is taken not to change HSE06's.", "In hindsight, the test on AgO probably shows no error of HSE06's."]}, "run_times": {"this_property": ["HSE06 single point with band energies (14 atoms, 36 k-points, bands at 7 k-points): 14 s on 16 vCPUs (AMD EPYC).", "r²SCAN+SOC single point with band energies (14 atoms, 36 k-points, with a search for the band edges over many further k-points): 9 s on 16 vCPUs (AMD EPYC).", "Together these used 6.1 vCPU-minutes.", "Of these, the runs added for a study of the band edges with spin–orbit coupling (methods run: r²SCAN+SOC) used 2.4 vCPU-minutes.", "A calculation may also rest on runs that weren't added for it."]}}